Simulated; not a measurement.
{"formula": "Mg4Ag3Zn2", "space_group": "C2/m", "property": "electric field gradients and quadrupole couplings", "method": {"name": "r²SCAN", "program": "dft", "known_error": "In our tests on 74 crystals, 83 quadrupole couplings of various elements lay typically 10% from the measured ones, and within 25% four times in five, though small ones can be far off."}, "notes": ["The gradients are for atoms at rest. Vzz is the tensor's principal value of largest size. A coupling is the size of eQVzz/h, for the isotope's tabulated quadrupole moment Q (Stone, IAEA, INDC(NDS)-0833, 2021). A site's number counts its element's sites in the structure's order."], "caution": "Some of these results are doubtful; see the notes after them.", "structure": {"cell": {"a": 8.064, "b": 4.616, "c": 8.517, "beta": 90.65}, "sites": [["Mg", "4i", 0.001, 0, 0.3277], ["Mg", "4i", 0.3337, 0, 0.1118], ["Ag", "2a", 0, 0, 0], ["Ag", "4i", 0.3335, 0, 0.4522], ["Zn", "4i", 0.3321, 0, 0.7725]], "relaxed_in": "r²SCAN", "starting_structure": "a calculated one from the Alexandria database"}, "values": {"sites": {"Mg1": {"Vzz_1e21_V_per_m2": 0.04, "asymmetry": 0.1, "isotope": "25Mg", "quadrupole_coupling_size_MHz": 0.195, "highest_NQR_line_MHz": 0.058}, "Mg2": {"Vzz_1e21_V_per_m2": 0.15, "asymmetry": 0.35, "isotope": "25Mg", "quadrupole_coupling_size_MHz": 0.701, "highest_NQR_line_MHz": 0.205}, "Ag1": {"Vzz_1e21_V_per_m2": -1.41, "asymmetry": 0.11}, "Ag2": {"Vzz_1e21_V_per_m2": 1.37, "asymmetry": 0.02}, "Zn": {"Vzz_1e21_V_per_m2": -0.72, "asymmetry": 0.17, "Vzz_axis": "along c (along its bonds to Ag and Mg)", "isotope": "67Zn", "quadrupole_coupling_size_MHz": 2.14, "highest_NQR_line_MHz": 0.638}}}, "ground_state": {"method": "r²SCAN", "program": "dft", "energy_above_hull_meV_per_atom": 77, "magnetic_order": "none"}, "notes_on_the_results": {"notes": ["At Zn, a coarser mesh of k-points changes the gradient by 6%.", "At Mg1, Mg2, Ag1 and Ag2, a coarser mesh of k-points may change the gradient by up to a quarter, or by 0.04 × 10²¹ V/m² where it is small."]}, "run_times": {"this_property": ["r²SCAN single point with electric field gradients, 2 runs (9 atoms): 25 s (1,200 k-points) and 53 s (2,592 k-points) on 16 vCPUs (Intel Xeon)."]}}